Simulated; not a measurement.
{"guest": "Br", "face": "Rh(110)", "about": "Br in place of Rh, from the face inwards. That bears on whether it gathers at the face of a growing film of Rh, or is buried in it.", "method": "Plane-wave PAW DFT in VASP 6.6.1, with its usual datasets at 450 eV. rev-vdW-DF2 made the structures, from the proposals of the learned potential PET-MAD. RPBE, BEEF-vdW and r²SCAN+rVV10 are single points on those, with all lengths scaled to each one's own lattice. The face is an ideal one, in a small cell with no other defect, and energies are electronic unless they say otherwise. The slab is Rh48, 9.3 Å thick with its lowest 12 atoms held, in a cell of 0.61 nm² by 22.9 Å. Its k-mesh is 3×3 for structures and 4×4 shifted for energies, which are extrapolated from a Gaussian smearing of 0.2 eV, and have a dipole correction. The slab's runs have no spin, and each state was tested for a magnet from one start in rev-vdW-DF2. Against rev-vdW-DF2's, lengths are +1.2% in RPBE, +1.2% in BEEF-vdW, -0.3% in r²SCAN+rVV10. The guest is counted from HBr less ½ H2, in the gas, and the atom that it replaces from solid Rh.", "search": "One Rh atom was replaced in each of 4 of its planes. At each site, PET-MAD relaxed 32 starts up to 1.5 Å off the site, and DFT the lowest one or two that stayed within 2.4 Å of it and left the other atoms on theirs. Any structure in which whole planes of the film had slid was set aside, even if lower, since these values are for the unfaulted film. The guest may be lower between the atoms, on top of the face, or where a neighbour has filled the site, none of which is sought here, and nor is any barrier.", "known_errors": ["Our check against measurements, mostly quoted ones, had only lone atoms in pure metals, with no halogen and only two on a lattice site. It added the interstitials' zero-point energies. For the deepest H's energy against the enthalpy of solution in the bulk, in 14 cases (H), rev-vdW-DF2 was off by a mean 0.11 eV (24% of their mean size), and by 21% in the changes between them, which met our mark. The first figure is 42% in RPBE, 52% in BEEF-vdW and 23% in r²SCAN+rVV10. For the face's state against the deepest, beside the enthalpy of segregation, in 15 cases (C, S, Si and H), rev-vdW-DF2 was off by a mean 0.29 eV (23% of their mean size), and by 56% in the changes between them, which missed our mark. The first figure is 25% in RPBE, 25% in BEEF-vdW and 30% in r²SCAN+rVV10. Those on a lattice site were off by 0.70 eV (50%) and 0.75 eV (79%), against measurements that we had marked beforehand as weak.", "In random samples, the differences between a case's states and tops moved by a mean 0.01 eV (1% of their mean size) and at most 0.10 eV, in 174 cases, with two more k-points each way in rev-vdW-DF2. Lone atoms' formation energies then moved by a mean 0.01 eV (1% of their mean size) and at most 0.14 eV, in 171 cases. The Bader charges' grid wasn't tested.", "Our DFT code, a second code with its own datasets, differed on the energies between states and tops by a mean 0.02 eV (1% of their mean size) and at most 0.14 eV, in 122 cases, and in r²SCAN+rVV10 by a mean 0.02 eV (1% of their mean size) and at most 0.15 eV, in 122 cases. It didn't repeat the formation energies.", "On lattice sites, a larger slab moved those differences in rev-vdW-DF2 by a mean 0.11 eV (13% of their mean size) and at most 0.53 eV, in 18 cases, and the formation energies by a mean 0.09 eV (5% of their mean size) and at most 0.59 eV, in 20 cases.", "Between the atoms, a larger slab moved those differences in rev-vdW-DF2 by a mean 0.08 eV (4% of their mean size) and at most 0.37 eV, in 9 cases, and the formation energies by a mean 0.05 eV (4% of their mean size) and at most 0.20 eV, in 9 cases.", "With three times the starts, on the same potential, 1 of 119 states and 1 of 15 tops were new or over 0.05 eV lower."], "sites": [{"site_under_the_outermost_atoms_Å": 0.0, "outcome": "No minimum was found with the guest on that site. DFT's starts ended 2 with the guest over 2.4 Å from the site."}, {"site_under_the_outermost_atoms_Å": 1.2, "the_guest_lies": "beside or over the vacancy, rather than in it", "formation_energy_eV": {"rev-vdW-DF2": -0.66, "RPBE": -0.17, "BEEF-vdW": -0.48, "r²SCAN+rVV10": -0.84, "range": "0.67 eV, 125% of their mean size", "signs": "agree"}, "energy_over_that_at_5.2_Å_eV": {"rev-vdW-DF2": -3.66, "RPBE": -3.72, "BEEF-vdW": -3.56, "r²SCAN+rVV10": -4.11, "range": "0.55 eV, 15% of their mean size", "signs": "agree"}, "in_rev-vdW-DF2": {"move_off_the_site_Å": 2.38, "height_over_the_clean_face's_outermost_atoms_Å": 1.18, "nearest_neighbours_Å": {"Rh": [2.61, 2.61, 2.62, 2.62]}, "bader_charge_e": -0.28, "largest_move_of_a_film_atom_Å": 0.04, "it_and_its_neighbours_Å": "Br 0.00 0.00 1.18; Rh 2.23 -0.64 -0.03; Rh -2.23 0.64 -0.03; Rh -1.34 -1.90 -0.03; Rh 1.34 1.90 -0.03"}}, {"site_under_the_outermost_atoms_Å": 4.0, "the_guest_lies": "in the site", "formation_energy_eV": {"rev-vdW-DF2": 2.94, "RPBE": 3.49, "BEEF-vdW": 3.03, "r²SCAN+rVV10": 3.21, "range": "0.55 eV, 17% of their mean size", "signs": "agree"}, "energy_over_that_at_5.2_Å_eV": {"rev-vdW-DF2": -0.06, "RPBE": -0.05, "BEEF-vdW": -0.05, "r²SCAN+rVV10": -0.05, "range": "0.01 eV, of values near zero", "signs": "agree"}, "in_rev-vdW-DF2": {"move_off_the_site_Å": 0.19, "height_over_the_clean_face's_outermost_atoms_Å": -4.14, "nearest_neighbours_Å": {"Rh": [2.54, 2.62, 2.62, 2.62, 2.62, 2.74, 2.74, 2.86, 2.87, 2.87, 2.87]}, "bader_charge_e": -0.07, "largest_move_of_a_film_atom_Å": 0.18, "it_and_its_neighbours_Å": "Br 0.00 0.00 -4.14; Rh 0.00 0.00 -6.68; Rh -2.29 0.65 -5.22; Rh -1.37 -1.95 -5.23; Rh 2.29 -0.65 -5.22; Rh 1.38 1.95 -5.23; Rh 0.91 -2.57 -3.92; Rh -0.91 2.58 -3.92; Rh -1.37 -1.93 -2.52; Rh 1.37 1.93 -2.52; Rh -2.28 0.64 -2.51; Rh 2.28 -0.64 -2.51"}}, {"site_under_the_outermost_atoms_Å": 5.2, "the_guest_lies": "in the site", "formation_energy_eV": {"rev-vdW-DF2": 3.0, "RPBE": 3.55, "BEEF-vdW": 3.08, "r²SCAN+rVV10": 3.27, "range": "0.55 eV, 17% of their mean size", "signs": "agree"}, "in_rev-vdW-DF2": {"move_off_the_site_Å": 0.28, "height_over_the_clean_face's_outermost_atoms_Å": -4.95, "nearest_neighbours_Å": {"Rh": [2.49, 2.6, 2.6, 2.6, 2.61, 2.74, 2.75, 2.91, 2.91, 2.91, 2.91, 2.97]}, "bader_charge_e": -0.07, "largest_move_of_a_film_atom_Å": 0.13, "it_and_its_neighbours_Å": "Br 0.00 0.00 -4.95; Rh 0.00 0.00 -2.46; Rh 1.37 1.95 -3.90; Rh -2.29 0.65 -3.91; Rh -1.37 -1.95 -3.91; Rh 2.30 -0.66 -3.91; Rh -0.91 2.57 -5.22; Rh 0.91 -2.58 -5.22; Rh 1.37 1.93 -6.65; Rh -2.27 0.64 -6.65; Rh -1.36 -1.93 -6.65; Rh 2.28 -0.64 -6.65; Rh 0.00 0.00 -7.92"}}], "run_times": ["rev-vdW-DF2 single points on a crystal at several volumes in VASP (1 atoms): 361 s on 16 vCPUs (AMD EPYC).", "RPBE single points on a crystal at several volumes in VASP (1 atoms): 28 s on 16 vCPUs (Intel Xeon).", "BEEF-vdW single points on a crystal at several volumes in VASP (1 atoms): 242 s on 16 vCPUs (Intel Xeon).", "r²SCAN+rVV10 single points on a crystal at several volumes in VASP (1 atoms): 82 s on 16 vCPUs (AMD EPYC).", "a search with the learned potential PET-MAD, 5 runs (48 atoms): 69 to 108 s each on 16 vCPUs (AMD EPYC).", "rev-vdW-DF2 relaxation of a slab in VASP, with the learned potential PET-MAD choosing the steps, 7 runs (48 atoms): 599 to 2,202 s each on 16 vCPUs (AMD EPYC, Intel Xeon).", "rev-vdW-DF2 single point on a slab in VASP, with Bader's charges by critic2, 4 runs (48 atoms): 595 to 1,111 s each on 16 vCPUs (AMD EPYC).", "RPBE, BEEF-vdW and r²SCAN+rVV10 single points on a slab in VASP, 4 runs (48 atoms): 1,880 to 4,406 s each on 16 vCPUs (AMD EPYC, Intel Xeon).", "rev-vdW-DF2 test for spin in VASP, 4 runs (48 atoms): 2,505 to 7,636 s each on 16 vCPUs (AMD EPYC, Intel Xeon).", "rev-vdW-DF2 relaxation of a molecule, and its single points in four functionals, in VASP, 2 runs (2 atoms): 132 to 145 s each on 16 vCPUs (AMD EPYC)."]}